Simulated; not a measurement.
{"formula": "Sb", "space_group": "Pm-3m", "property": "lattice thermal conductivity", "of": {"temperature_K": 300}, "method": {"name": "harmonic phonons by finite displacements in r²SCAN+rVV10", "program": "Our DFT code for the forces and phonopy 4.13 for the interpolation, with our own scripts for the force constants and sums", "known_error": "In our tests of r²SCAN, 11 of 136 crystals with a measured structure had an imaginary mode, and in 7 crystals whose lowest mode was at 20i to 73i cm⁻¹, VASP's lay within 9 cm⁻¹ of it."}, "notes": ["The electrons are smeared by 0.15 eV, which weakens any anomaly that comes from the Fermi surface.", "In a metal an imaginary mode can depend on the functional: in our test on a compound without moments, one of about 70i cm⁻¹ in r²SCAN was a real 75 in PBEsol.", "The k-points can move a metal's low modes far: in our tests a denser mesh raised one by half in one metal, and made a large imaginary one real in another.", "The values leave out spin–orbit coupling.", "The remaining notes are on the crystal's structure and ground state.", "A measured crystal that otherwise matches it is reported with a distortion to a lower symmetry, which the calculated one lacks.", "A real form can lie above another if it is made at high pressure or temperature. DFT can also misrank two forms, as r²SCAN puts rutile above anatase, and hcp Co above bcc."], "caution": "Some of these results are doubtful; see the notes after them.", "values": {"conductivity_W_per_m_K": null}, "structure": {"cell": {"a": 3.072}, "sites": [["Sb", "1a", 0, 0, 0]], "relaxed_in": "r²SCAN+rVV10", "starting_structure": "a calculated one from the Materials Project"}, "ground_state": {"method": "r²SCAN+rVV10", "program": "our DFT code", "energy_above_hull_meV_per_atom": 46, "magnetic_order": "none"}, "notes_on_the_results": {"notes": ["No conductivity was calculated, since the Boltzmann equation needs every phonon to be real.", "The imaginary modes weren't calculated again with more k-points, although too few can make one where the bands are steep.", "There are imaginary modes at 1 of the 14 wavevectors that were calculated. The lowest calculated mode is 120i cm⁻¹ at R. So the crystal, as calculated, would distort at 0 K, unless zero-point motion prevents it. Heat can make such a structure stable, which harmonic phonons can't show.", "The remaining notes are on the crystal's structure and ground state.", "Another structure of this formula, a measured one (COD 9009655) in space group R-3m, whose strongest bonds, judged by their lengths, form layers, lies 45 meV per atom below the crystal."]}, "run_times": {"this_property": ["Our DFT code, r²SCAN+rVV10 single point, 3 runs (1 atom, 8,192 k-points): 5 to 7 s each on 4 vCPUs (AMD EPYC), summing to 18 s.", "Our DFT code, r²SCAN+rVV10 single point, 13 runs: from 8 s (2 atoms, 16×16×16 k-mesh) to 50 s (8 atoms, 1,024 k-points) on 16 vCPUs (AMD EPYC), summing to 6.3 min.", "phonopy, phonon spectrum and thermal properties from given force constants (1 atom): 2 s on 4 vCPUs (AMD EPYC).", "phonopy, phonon density of states from given force constants (1 atom): 2 s on 4 vCPUs (AMD EPYC).", "Together these used 1.7 vCPU-hours."]}}